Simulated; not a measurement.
{"formula": "CsMgH3", "space_group": "R-3m", "property": "elastic stiffness", "method": {"name": "r²SCAN, from the stresses under strains of about 1% with the atoms relaxed, at 0 K", "program": "dft", "known_error": "In our tests of r²SCAN on semiconductors and insulators without moments, the bulk modulus was typically 6% from the measured one (167 crystals), and the shear modulus 4%, mostly too high (57)."}, "notes": ["The constants are the independent ones, in Voigt's notation, with x along a and y in the plane of a and b.", "The first three moduli are a polycrystal's, as Hill's means of Reuss's and Voigt's bounds, and they give the sound speeds and the Debye temperature. The hydrostatic bulk modulus is a single crystal's, in the limit of zero pressure. The minimum conductivity is Cahill's estimate of what vibrations alone would carry in the same solid fully disordered, at high temperature, and isn't the crystal's.", "An elastically stable crystal can still have unstable vibrations.", "The remaining notes are on the crystal's structure and ground state.", "The measured crystal that matches it was made under high pressure, and may be only metastable at normal pressure.", "The gap in r²SCAN is typically 20 to 30% too narrow, by our tests."], "structure": {"cell": {"a": 6.232, "c": 22.249}, "sites": [["Cs", "3a", 0, 0, 0], ["Cs", "6c", 0, 0, 0.2132], ["Mg", "3b", 0, 0, 0.5], ["Mg", "6c", 0, 0, 0.3791], ["H", "9e", 0.5, 0, 0], ["H", "18h", 0.1362, 0.8638, 0.5591]], "relaxed_in": "r²SCAN", "starting_structure": "a measured one, of the deuterated compound, from the Crystallography Open Database"}, "values": {"bulk_modulus_GPa": 25.0, "shear_modulus_GPa": 20.2, "young_modulus_GPa": 47.7, "poisson_ratio": 0.18, "elastically_stable": true, "elastic_constants_GPa": {"C11": 51.9, "C12": 14.9, "C13": 4.9, "C33": 72.2, "C44": 17.5, "C14": -1.8}, "density_g_per_cm3": 3.2, "hydrostatic_bulk_modulus_GPa": 25.0, "bulk_modulus_bounds_GPa": [25.0, 25.0], "shear_modulus_bounds_GPa": [19.5, 20.8], "universal_anisotropy_index": 0.32, "bulk_over_shear_modulus": 1.24, "young_moduli_along_x_y_z_GPa": [47.1, 47.1, 71.5], "linear_compressibilities_along_x_y_z_per_TPa": [14.1, 14.1, 11.9], "longitudinal_sound_speed_km_per_s": 4.03, "transverse_sound_speed_km_per_s": 2.51, "mean_sound_speed_km_per_s": 2.77, "debye_temperature_K": 323, "minimum_lattice_thermal_conductivity_W_per_m_K": 0.77}, "ground_state": {"method": "r²SCAN", "program": "dft", "energy_above_hull_meV_per_atom": 0, "magnetic_order": "none"}, "run_times": {"this_property": ["r²SCAN relaxation in a fixed cell for the elastic constants, 4 runs (15 atoms, 108 k-points): from 9 s (3 steps) to 15 s (4 steps) on 16 vCPUs (AMD EPYC), summing to 46 s."]}}